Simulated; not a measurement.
{"material": "amorphous Zr₇₃Si₂₇ oxide", "nominal_atomic_percent": {"O": 66.67, "Si": 9.0, "Zr": 24.33}, "how_its_cells_were_made": "The learned potential PET-MAD-S 1.6 cooled 6 melts of about 100 atoms (starting temperature 3800 to 4100 K) at 83 to 91 K/ps, with its pressure corrected to DFT's, to 45% of their starting temperature, and then to 300 K in a few ps. VASP, in r²SCAN+rVV10 without spin, then relaxed each glass's atoms and volume at 0 K. Springs kept the hot anions from pairing. So fast a quench leaves more disorder than a real glass has, and the composition may really crystallise or unmix.", "cell": "Number 4 of 6. One cell's values scatter about the glass's.", "atoms_in_the_cell": {"O": 68, "Si": 9, "Zr": 25}, "structure": {"method": "A learned potential's quench, last relaxed in r²SCAN+rVV10 by our DFT code.", "cubic_cell_side_angstrom": 10.826, "positions_angstrom": {"O": [[8.81, 6.51, 4.19], [9.38, 4.35, 10.37], [8.73, 4.12, 7.86], [3.41, 7.47, 4.07], [9.11, 3.83, 2.54], [5.49, 2.07, 4.15], [3.02, 8.69, 10.29], [9.39, 3.99, 5.5], [3.35, 2.32, 5.57], [2.37, 0.32, 8.85], [1.3, 2.63, 0.03], [6.35, 10.77, 10.05], [1.02, 0.16, 3.73], [6.86, 5.71, 9.05], [4.22, 6.12, 8.56], [1.45, 5.85, 5.41], [4.13, 0.96, 10.7], [4.81, 3.61, 2.01], [0.42, 6.5, 3.24], [0.98, 4.35, 8.88], [0.63, 4.31, 1.86], [4.84, 1.0, 8.12], [7.41, 5.86, 6.27], [7.58, 8.85, 6.86], [2.79, 4.77, 10.79], [0.97, 2.97, 4.41], [4.32, 9.16, 7.75], [7.38, 1.53, 5.95], [4.99, 9.55, 3.74], [7.0, 4.43, 0.93], [6.39, 8.29, 9.21], [5.45, 3.57, 9.96], [9.22, 6.95, 1.91], [8.99, 0.07, 8.03], [1.13, 7.07, 8.44], [8.76, 9.84, 0.45], [8.75, 7.24, 10.0], [7.68, 2.03, 8.67], [3.78, 6.53, 1.42], [8.11, 2.22, 0.53], [8.07, 1.22, 3.19], [9.88, 6.22, 7.08], [10.25, 8.3, 5.03], [9.89, 0.63, 5.33], [3.12, 2.8, 8.96], [4.06, 5.17, 5.47], [5.98, 0.85, 1.83], [5.57, 10.6, 5.96], [0.18, 9.39, 7.31], [8.0, 9.66, 4.42], [0.34, 6.43, 0.02], [6.83, 4.45, 3.56], [2.61, 10.54, 5.75], [6.45, 7.28, 3.24], [5.45, 7.46, 5.96], [1.38, 8.14, 1.45], [10.75, 1.24, 1.91], [0.51, 9.5, 10.28], [2.65, 1.87, 2.62], [2.7, 5.03, 3.33], [10.21, 1.33, 9.97], [4.97, 9.44, 1.04], [2.11, 10.6, 1.24], [2.66, 7.84, 6.54], [0.31, 1.65, 7.22], [10.04, 9.0, 2.67], [5.85, 3.68, 7.09], [6.39, 6.81, 0.62]], "Si": [[9.97, 7.51, 3.45], [7.1, 7.06, 9.95], [2.91, 6.0, 4.66], [8.82, 5.09, 6.55], [1.86, 9.26, 0.38], [2.05, 3.62, 9.86], [1.49, 0.81, 2.3], [3.63, 1.28, 9.2], [5.34, 0.1, 0.54]], "Zr": [[1.73, 6.04, 1.5], [7.21, 7.65, 5.15], [8.91, 2.12, 6.99], [1.43, 1.33, 5.52], [6.41, 0.19, 4.02], [4.88, 4.87, 0.45], [5.27, 1.98, 6.35], [3.09, 7.7, 8.58], [10.68, 4.46, 3.78], [9.96, 8.28, 0.56], [3.95, 9.15, 5.57], [9.28, 9.78, 6.33], [0.71, 7.43, 6.49], [6.95, 2.85, 2.38], [7.62, 5.79, 2.33], [5.39, 5.59, 7.03], [6.08, 9.88, 8.06], [7.41, 3.76, 9.67], [4.81, 7.99, 2.33], [10.41, 5.68, 9.17], [3.64, 3.18, 3.65], [8.34, 0.62, 10.18], [9.7, 0.06, 3.37], [0.43, 0.17, 8.7], [10.25, 3.0, 0.77]]}}, "density": {"method": "The volume that VASP's r²SCAN+rVV10 gave after the learned potential's quench.", "known_error": "It was 4% from the measured density (root mean square) in 45 oxide glasses and dense films.", "g_per_cm3": 4.74}, "thermal_conductivity": {"method": "Calculated by the harmonic theory of Allen and Feldman, in r²SCAN+rVV10 without spin, by our plane-wave PAW DFT code. That relaxed the cell's atoms again at its volume, to 0.003 eV/Å, and found its force constants by perturbation theory, at 500 eV and Γ. They were interpolated to 4×4×4 wavevectors, with the long-ranged forces of the Born charges. A mode's diffusivity sums its couplings to the others by the heat flux, and we gave that sum's delta function a Gaussian's standard deviation of 1.2 meV, which is four spacings of the lower half of the modes. The modes have Bose–Einstein statistics, and the structure is frozen at every temperature. Anharmonicity, the long free paths of sound waves, any electrons' heat and a film's interfaces are left out.", "known_error": "It usually reads low, and it failed its check on films. For about 55 bulk oxide glasses at room temperature, it gave a median 0.8 of the measured value, and 0.65 to 1.1 for eight in ten. About a quarter of those were measured as diffusivities, which we multiplied by our own heat capacities. For 19 oxide and nitride films the median was 0.8 too, but that range was 0.5 to 1.6, and it predicted the changes between one laboratory's films no better than assuming none. In–Zn and In–Ga–Zn oxides read 0.45 to 0.75, and no oxide of Hf or Zr could be checked. Other temperatures are nearly unchecked, and the cold values can be much lower still, as Si₃N₄'s was at 100 K.", "at_300_k_w_per_m_k": 0.943, "along_x_y_and_z_at_300_k_w_per_m_k": [0.935, 0.975, 0.92], "by_temperature_w_per_m_k": {"100 K": 0.464, "150 K": 0.65, "200 K": 0.782, "250 K": 0.876, "300 K": 0.943, "400 K": 1.03, "500 K": 1.08, "600 K": 1.11}}, "dielectric_response": {"method": "Perturbation theory in r²SCAN+rVV10 by our DFT code, on a shifted 2×2×2 mesh, with the ions' part from the harmonic modes at Γ. One soft mode can dominate that part in a cell.", "known_error": "These weren't themselves checked against measurements. In 356 oxide cells both constants were a median 2% above those of a method in VASP, whose static constant erred by about 25% against measured oxides. That one was 1.6 to 1.8 times too high for five of nine films with much La or Zr, and only 0.4 to 0.6 of the four highest measured constants, those of Nb₂O₅, SrTa₂O₆, LaLuO₃ and a bismuth borate.", "electronic_dielectric_constant": 4.07, "static_dielectric_constant": 17.6, "mean_born_charges_e": {"O": -2.34, "Si": 3.72, "Zr": 5.04}}, "run_times": ["r²SCAN+rVV10 relaxation, perturbation theory with a field and Allen–Feldman sums in our DFT code (102 atoms): 378 s on 16 vCPUs (AMD EPYC)."]}